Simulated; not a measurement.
{"formula": "NaTl3Cl6", "space_group": "P2_1/c", "property": "spin–orbit splittings at the band edges", "method": {"name": "r²SCAN with spin–orbit coupling", "program": "dft", "known_error": "In our tests on 11 semiconductors with no atom heavier than tellurium, r²SCAN's split-off energies were typically 5% under the measured ones (in Carrier and Wei, arXiv:cond-mat/0403409), while its gaps are usually too narrow, and its spin splittings have had only one test against measurement (Sakano et al., arXiv:1205.3005)."}, "notes": ["The bands, and so the gap, were made self-consistent with spin–orbit coupling, with no atom moved.", "The crystal has an inversion, which with time reversal keeps every level twofold, so no band's spins are split.", "Coordinates of k are in the reciprocal axes of the conventional cell.", "The remaining notes are on the crystal's structure and ground state.", "The gap of a halide in r²SCAN+rVV10 is typically 25 to 35% too narrow, by our tests."], "values": {"r²SCAN_gap_without_the_coupling_eV": 2.1, "r²SCAN_gap_with_the_coupling_eV": 2.11, "valence_top_at": "near k = (0.08, 0.42, −0.08)", "conduction_bottom_at": "Γ", "valence_spin_splitting_meV": 0, "valence_spin_splitting_coefficient_α_eV_Å": 0, "conduction_spin_splitting_meV": 0, "conduction_spin_splitting_coefficient_α_eV_Å": 0}, "structure": {"cell": {"a": 7.05, "b": 7.496, "c": 12.489, "beta": 123.75}, "sites": [["Na", "2a", 0, 0, 0], ["Tl", "2d", 0.5, 0, 0.5], ["Tl", "4e", 0.2254, 0.0747, 0.7502], ["Cl", "4e", 0.1567, 0.1859, 0.4615], ["Cl", "4e", 0.279, 0.7042, 0.4622], ["Cl", "4e", 0.3387, 0.0092, 0.2556]], "relaxed_in": "r²SCAN+rVV10", "starting_structure": "a calculated one from the Alexandria database"}, "ground_state": {"method": "r²SCAN+rVV10", "program": "dft", "energy_above_hull_meV_per_atom": 1, "magnetic_order": "none"}, "notes_on_the_results": {"notes": ["Without the coupling, neither edge is a threefold level that lies clear of the other bands, so no split-off energy is given."]}, "run_times": {"this_property": ["r²SCAN single point (20 atoms, 24 k-points): 19 s on 4 vCPUs (Intel Xeon).", "r²SCAN single point (20 atoms, 72 k-points): 9 s on 16 vCPUs (Intel Xeon).", "r²SCAN single point with band energies, 2 runs (20 atoms, 24 k-points): 7 s (bands at 11 k-points) and 9 s (bands at 53 k-points) on 16 vCPUs (Intel Xeon).", "r²SCAN single point with band energies (20 atoms, 24 k-points, bands at 9 k-points): 32 s on 4 vCPUs (Intel Xeon).", "r²SCAN+SOC single point with band energies (20 atoms, 24 k-points, with a search for the band edges over many further k-points): 36 s on 16 vCPUs (Intel Xeon).", "Together these used 20 vCPU-minutes."]}}